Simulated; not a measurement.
{"formula": "Mn2CoGaN", "space_group": "C2/m", "property": "Bader charges", "method": {"name": "r²SCAN, with Bader's analysis of the density", "program": "our DFT code", "known_error": "In our tests on over 100 crystals, our DFT code's and VASP's mean charges of an element differed by 0.01 e in the median, and by about 0.3 e at most, in perchlorates, where our DFT code's match a calculation with all the electrons."}, "notes": ["A Bader charge is not an oxidation state: in a salt it's usually smaller, and in an alloy it also counts how the atoms share the space.", "Our own script averages the atoms' charges, and gives any maximum of the density on a bond between two like atoms of a non-metal or metalloid to those atoms.", "Electrons between the atoms, as in an electride, count as an atom's unless the density has a maximum there.", "The remaining notes are on the crystal's structure and ground state.", "A non-collinear magnetic order, of which none was calculated, may be lower.", "r²SCAN can give a metal moments that are too large, or that the real one lacks, and can choose the wrong order."], "caution": "The crystal's structure or ground state is in some doubt; see the notes after the results.", "structure": {"cell": {"a": 5.546, "b": 5.507, "c": 3.864, "beta": 93.53}, "sites": [["Mn", "4e", 0.25, 0.25, 0], ["Co", "2c", 0, 0, 0.5], ["Ga", "2d", 0, 0.5, 0.5], ["N", "2a", 0, 0, 0]], "relaxed_in": "r²SCAN", "starting_structure": "a calculated one from the Alexandria database"}, "values": {"mean_charges_e": {"Mn": 0.8, "Co": 0.3, "Ga": -0.35, "N": -1.54}, "mean_basin_volumes_Å3": {"Mn": 10.8, "Co": 11.6, "Ga": 16.7, "N": 8.9}}, "ground_state": {"method": "r²SCAN", "program": "our DFT code", "energy_above_hull_meV_per_atom": 131, "magnetic_order": "antiferromagnetic"}, "notes_on_the_results": {"notes": ["The remaining notes are on the crystal's structure and ground state.", "The crystal's relaxation began in space group P4/mmm with 5 atoms in the primitive cell, and didn't keep that symmetry.", "Against the structure on which the magnetic orders were first compared, the lowest one's relaxation strains the crystal by up to 4.2%."]}, "run_times": {"this_property": ["Our DFT code, r²SCAN single point with Bader charges (10 atoms, 10×10×10 k-mesh, spin-polarised): 76 s on 16 vCPUs (AMD EPYC)."]}}